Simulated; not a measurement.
{"formula": "Ag2PbGeS4", "space_group": "Ama2", "property": "surface energy and band edges", "of": {"face": "(1 2 0)", "terminations": ["half a plane of PbS2, with Ag at 0.67 Å beneath it as cut", "half a plane of PbS2, with Ag at 0.67 Å beneath it as cut"]}, "method": {"name": "r²SCAN on a slab", "program": "dft"}, "notes": ["The cut leaves half of one plane on each side, and a face that ends in a whole plane can have very different values.", "The slab's two sides end in the same planes, but their atoms may lie differently, so its energy and stress are their means, and any pair of numbers has one for each.", "The slab is bare and stoichiometric. A learned potential (PET-OMat) chose its cut and starting positions, from which r²SCAN relaxed it, with its middle held.", "The values leave out spin–orbit coupling.", "The remaining notes are on the crystal's structure and ground state.", "r²SCAN puts Cu's and Ag's filled d levels too high, so such a compound's gap is typically 0.6 to 1.1 eV too narrow, and can close.", "With spin–orbit coupling a gap in r²SCAN is usually too narrow, so it needn't be nearer the real one than the gap without."], "caution": "Some of these results are doubtful; see the notes after them.", "structure": {"cell": {"a": 10.184, "b": 10.399, "c": 6.887}, "sites": [["Ag", "8c", 0.099, 0.117, 0], ["Pb", "4a", 0, 0, 0.484], ["Ge", "4b", 0.25, 0.2986, 0.4461], ["S", "4b", 0.25, 0.1172, 0.6148], ["S", "4b", 0.25, 0.4599, 0.6574], ["S", "8c", 0.0692, 0.3025, 0.2628]], "relaxed_in": "r²SCAN", "starting_structure": "a calculated one from the Materials Project", "slab": {"atoms": 96, "thickness_A": 13.9, "surface_cell": {"a": 11.94, "b": 13.77, "gamma": 73.2}}}, "values": {"mean_surface_energy_J_per_m2": null, "ionisation_energy_eV": null, "electron_affinity_eV": null}, "ground_state": {"method": "r²SCAN", "program": "dft", "energy_above_hull_meV_per_atom": 0, "magnetic_order": "none"}, "notes_on_the_results": {"notes": ["More than 3.5 Å below the face, neighbouring atoms move 1.1 Å against each other as the slab relaxes, so it may no longer be a piece of this crystal. So its figures are unreliable, and none is given as a value.", "The cut breaks 5.1 Ag–S (2.49 to 2.66 Å) and 5.1 Pb–S (2.90 to 2.96 Å) bonds per nm², besides 3.8 Ag–Ag (3.07 to 3.16 Å), 2.5 Ag–S (3.07 Å) and 1.3 Pb–S (3.42 Å) contacts, for the two new faces together."], "on_the_method": {"known_error": "None applies, since it gives no value."}}, "run_times": {"this_property": ["The learned potential PET-OMat, first guess at the structure, which DFT may not use (16 atoms): 11 s on 4 vCPUs (AMD EPYC).", "The learned potential PET-OMat, screening and relaxations of candidate slabs, 3 runs (at most 128 atoms): from 82 s (1 face) to 8.9 min (12 faces) on 16 vCPUs (AMD EPYC), summing to 12 min.", "r²SCAN relaxation in a fixed cell (64 atoms, 6 k-points, cell with vacuum, 12 steps): 5.5 min on 4 vCPUs (Intel Xeon 6975P-C).", "r²SCAN relaxation in a fixed cell, 4 runs (cell with vacuum): from 55 s (32 atoms, 6 k-points, 11 steps) to 2.9 min (48 atoms, 24 k-points, 4 steps) on 16 vCPUs (Intel Xeon), summing to 8.2 min.", "r²SCAN single point, 8 runs: from 24 s (32 atoms, 18 k-points) to 8.4 min (96 atoms, 4 k-points, cell with vacuum) on 4 vCPUs, summing to 16 min.", "r²SCAN single point, 9 runs: from 25 s (32 atoms, 15 k-points, cell with vacuum) to 5.7 min (96 atoms, 25 k-points, cell with vacuum) on 16 vCPUs (Intel Xeon), summing to 21 min.", "HSE06 single point with band energies (16 atoms, 32 k-points, bands at 3 k-points): 52 s on 16 vCPUs (AMD EPYC).", "r²SCAN single point with band energies, 2 runs (16 atoms, bands at 1 k-point): 27 s (32 k-points) and 30 s (18 k-points) on 4 vCPUs (Intel Xeon).", "HSE06 single point (32 atoms, 8 k-points, cell with vacuum): 4.1 min on 16 vCPUs (Intel Xeon).", "Together these used 14 vCPU-hours.", "These runs were for 4 cuts of its faces together."]}}